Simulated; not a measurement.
{"formula": "K2NaVOF5", "space_group": "I4mm", "property": "refractive index and optical absorption", "method": {"name": "r²SCAN+U by independent particles, moved to HSE06's gap, without excitons, local fields, phonons or spin–orbit coupling", "program": "dft", "known_error": "We have no test on magnets, and in our tests on 54 other crystals with direct gaps over 1.2 eV, it missed the refractive index measured below the gap by 3% on average."}, "notes": ["In a magnet one shift for all transitions is crude, and those within an ion's own shell, which colour many such crystals, are missing.", "The onsets share the error of HSE06's gap. In our tests on seven magnetic oxides of Ti or V, HSE06's gap was 0.9 to 2.2 eV wider than the measured one.", "Coordinates of k are in the reciprocal axes of the conventional cell.", "The remaining notes are on the crystal's structure and ground state.", "In our tests on five chlorides and bromides, the gap in r²SCAN with a U was up to 1.5 eV too narrow. We have tested no fluoride, whose gap may be several eV too narrow.", "r²SCAN+U can choose the wrong magnetic order, or give one to a crystal that really has none.", "A U can give moments to a compound with one d electron that really has none, as it does the metal SrVO₃, and VO₂, whose ions really pair."], "caution": "The crystal's structure or ground state is in some doubt; see the notes after the results.", "values": {"refractive_index_at_long_wavelengths": 1.52, "electronic_permittivity": 2.32, "refractive_index_at_589_nm": 1.54, "refractive_index_at_589_nm_by_polarisation": {"across c": 1.48, "along c": 1.65}, "birefringence_at_long_wavelengths": 0.162, "birefringence_at_589_nm": 0.176, "abbe_number": 55, "onset_of_direct_absorption_at_1_per_μm_eV": 6.52, "onset_above_band_gap_eV": 2.34, "onset_of_direct_absorption_at_10_per_μm_eV": 6.56, "direct_absorption_at_589_nm_per_μm": 0, "efficiency_of_an_ideal_solar_cell_0.5_μm_thick_by_direct_absorption_percent": 0.0}, "structure": {"cell": {"a": 5.858, "c": 8.193}, "sites": [["K", "4b", 0, 0.5, 0], ["Na", "2a", 0, 0, 0.2477], ["V", "2a", 0, 0, 0.7634], ["O", "2a", 0, 0, 0.9635], ["F", "2a", 0, 0, 0.5171], ["F", "8c", 0.2321, 0.2321, 0.7375]], "relaxed_in": "r²SCAN+U (U = 1 eV on V)", "starting_structure": "a calculated one from the Materials Project"}, "ground_state": {"method": "r²SCAN+U", "program": "dft", "energy_above_hull_meV_per_atom": 0, "magnetic_order": "ferromagnetic", "kind_of_order_is_decided_in_this_method": false}, "notes_on_the_results": {"notes": ["Every transition is moved up by 1.85 eV, which makes the least direct gap 4.18 eV, as in HSE06. That is also its band gap.", "The transition across r²SCAN+U's least direct gap, at the zone-boundary point k = (0.5, 0.5, 0), is forbidden or nearly so: its Kane energy 2|p|²/m is under 0.01 eV. No transition at that point up to 3.0 eV higher has a mean Kane energy of 1 eV.", "Direct absorption that is under 1 per μm, but can still matter in a thick piece, begins at the least direct gap of 4.18 eV.", "Some polarisation reaches 1 per μm at 6.51 eV, and at 6.68 eV all of them do, a spread of 0.17 eV. By axis, it is first reached at 6.68 eV across c and 6.51 eV along c.", "Up to 11 eV, the mean ε₂, smoothed by 0.1 eV, has 5 peaks, of which the lowest in energy and the most prominent are 1.9 at 6.8 eV, 1.9 at 7.5 eV, 2.5 at 9.5 eV and 2.4 at 10.2 eV.", "The remaining notes are on the crystal's structure and ground state.", "The magnetic order is undecided, since the lowest states are too close to rank with confidence.", "The gap depends on the order: in r²SCAN+U and on the same k-points, another state, with opposed spins and no net moment, has a gap that is 0.10 eV wider."]}, "run_times": {"this_property": ["HSE06 single point with band energies (10 atoms, 75 k-points, bands at 4 k-points, spin-polarised): 46 s on 16 vCPUs (AMD EPYC).", "r²SCAN+U single point with independent-particle optics (10 atoms, 384 k-points, 192-point k-mesh for the optics, 77 bands, k·p interpolation between the k-points, spin-polarised): 62 s on 4 vCPUs (AMD EPYC).", "r²SCAN+U single point with independent-particle optics (10 atoms, 384 k-points, 1 k-point for the optics, 20 empty bands, spin-polarised): 48 s on 4 vCPUs (AMD EPYC).", "Together these used 20 vCPU-minutes."]}}